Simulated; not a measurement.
{"material": "P4/nmm InBi(102) on Pnma YScO₃(110)", "family": "metals on semiconductors and insulators", "design": {"substrate": "YScO3", "film": "InBi", "fit": 1}, "method": "One abrupt interface between two stoichiometric slabs in vacuum, at 0 K, with the film strained to the substrate. Indices are on the axes of each space group's standard setting. Each crystal was relaxed beforehand in r²SCAN+rVV10 in VASP. The learned potential PET-MAD ranked its faces and endings, and with D3 chose the arrangement, and but for magnetic metals and some other magnets set the film's thinning and inner displacements and each slab's far face, which DFT holds as they are. r²SCAN+rVV10 in our DFT code (PAW, 480 eV, dipole correction) relaxed up to 6 Å on each side of the interface, and the same atoms of each slab alone, for up to three pairs of endings. The values are those of the pair with the highest work of separation less the cost of its two cuts, which is the potential's less what the bare slabs gain in DFT. Band edges are those of the unstrained bulk crystals in HSE06, plus any spin–orbit shift from r²SCAN in VASP, lined up by the atoms' potentials in each slab's middle, and followed to the interface along any field there.", "check_against_measurements": {"summary": "The barriers were compared with published measurements on 249 pairs, whatever face was measured and with a pair's two barriers related by its measured gap, and were 0.45 eV off for electrons and 0.53 for holes (root mean square), with the largest misses on wide gaps. Their differences between two substrates under one metal beat predicting none, though for electrons only narrowly without the gaps of over 5 eV, but those between two metals on one substrate didn't: they were 0.44 eV off against 0.38, though 70% of those measured at 0.2 eV or more had the right sign. The works were compared with those of 62 pairs, mostly from liquid drops on ceramics or glass and then raised by 28% (the median by which the solid metals' calculated surface energies exceed their liquids' measured surface tensions), and were 0.76 J/m² too high on average, most of all on nitrides, SiC and diamond, and their differences were worse than predicting none (1.04 against 0.54 J/m²). The dipole is unchecked. Where two metals' barriers were calculated to differ by 0.65 eV or more, the measured difference was typically a third of that, so a ranking of metals is the calculation's, and may not hold in real contacts. The 25 electron barriers that were calculated at 0.6 eV or less, with 1.5 eV or more for holes, were 0.5 eV too low on average. About a fifth of the library was added after this comparison: most of its magnets, ordered alloys and semimetals, every crystal of over 24 atoms, and those with Pr, Nd or a noble gas. Eleven electron barriers with those metals, seven of them Cr's, were then 0.77 eV off, or 0.43 without Cr on BN, which was 2.2 eV too low. Three more were stopped unfinished.", "properties": {"electron barrier": {"bar": "missed, with an error in a change of substrate of 0.63 eV, against a bar of 0.40 and 1.31 for predicting no change", "least_change_taken_as_resolved": "0.65 eV"}, "hole barrier": {"bar": "missed, with an error in a change of substrate of 0.80 eV, against a bar of 0.40 and 1.71 for predicting no change", "least_change_taken_as_resolved": "0.8 eV"}}, "failed": {"a barrier's change between two metals on one substrate": "an error of 0.44 eV, against a bar of 0.40 and 0.38 for predicting no change", "work of separation": "an error in a change of 1.04 J/m², against a bar of 0.45 and 0.54 for predicting no change"}}, "known_limit": "Against measurements of liquid metals on crystals with a gap, this method's works of separation did worse than predicting no change. They are those of ideal, clean faces, and can be many times the measured ones, above all on diamond, SiC and nitrides.", "warnings": ["Nothing tests how far the two crystals would react in time, or whether this interface could be grown. Other faces, endings or oxygen contents can give very different values."], "caution": "Some of these results are doubtful; see the notes after them.", "substrate": {"formula": "YScO3", "space_group": "Pnma", "lattice_lengths_A": [5.715, 7.888, 5.417], "face": "(110)", "cells_in_the_ending": 1, "outer_planes_before_relaxing": "Y, O₂ at 0.5 Å, O at 0.9 Å, Sc₂ at 1.5 Å (the cut goes through a plane of YO₃, and leaves it partly filled, with O₂)", "on_the_relaxed_bare_face": "each element's outermost atom lies at a depth of 0.0 Å for Y, 0.1 Å for O and 1.2 Å for Sc", "hse06_gap_eV": 6.3, "r2scan_rvv10_gap_without_spin_orbit_coupling_eV": 5.03, "spin_orbit_coupling_included": true, "bare_ionisation_energy_eV": 5.86, "bare_electron_affinity_eV": -0.44}, "film": {"formula": "InBi", "space_group": "P4/nmm", "lattice_lengths_A": [4.867, 4.867, 5.165], "face": "(102)", "cells_in_the_ending": 1, "outer_planes_before_relaxing": "Bi, In at 0.5 Å, In at 1.7 Å, Bi₂ at 2.2 Å (the cut goes through a plane of Bi₂, and leaves it partly filled, with Bi)", "on_the_relaxed_bare_face": "each element's outermost atom lies at a depth of 0.0 Å for Bi and 0.7 Å for In", "note": "The lattice lengths are the unstrained crystal's, and the bare levels the strained film's.", "bare_work_function_eV": 4.19}, "fit": "2 cells of InBi(102) on 2 of YScO₃(110), with [010] along [1-10], in 105.5 Å² and 208 atoms; the film is strained by +0.1% and −1.7% in the plane and +1.0% along its normal", "values": {"electron_barrier_eV": 2.87, "hole_barrier_eV": 3.44, "work_of_separation_J_per_m2": 0.65, "shortest_distance_across_A": 2.16, "interface_dipole_eV": 1.77}, "standard_errors": {}, "definitions": {"electron_barrier_eV": "The substrate's conduction edge less the Fermi level.", "hole_barrier_eV": "The Fermi level less the substrate's valence edge.", "work_of_separation_J_per_m2": "The energy to part the interface into two relaxed slabs, with the film still strained.", "shortest_distance_across_A": "The shortest distance between an atom of the substrate and one of the film.", "interface_dipole_eV": "How far joining raises the film's levels against the substrate's, from where a common vacuum level puts them."}, "search": ["the learned potential PET-MAD, with D3's dispersion, relaxed 32 placings of 2 pairs of endings, and has a work of separation of 0.66 J/m² for this one", "YScO₃ ends, before relaxing and in one cell of its face, in Y, O₂ at 0.5 Å, O at 0.9 Å, Sc₂ at 1.5 Å (the cut goes through a plane of YO₃, and leaves it partly filled, with O₂)", "InBi ends, before relaxing and in one cell of its face, in Bi, In at 0.5 Å, In at 1.7 Å, Bi₂ at 2.2 Å (the cut goes through a plane of Bi₂, and leaves it partly filled, with Bi)"], "other_endings": ["in the same DFT with YScO₃ ending in O₂, YO at 0.7 Å, Sc₂ at 1.4 Å, YO at 2.1 Å (the cut goes through a plane of YO₃, and leaves it partly filled, with O₂), which ranks 0.12 J/m² behind: electron barrier 2.56 eV, hole barrier 3.74 eV, dipole +0.35 eV and work of separation 0.63 J/m², with a bare ionisation energy of 7.58 eV for YScO₃ and In–O nearest across (its joined cell's furthest atom, of Bi, moved 1.58 Å; less sure, for a rearranged joined cell)"], "bonding": "shortest distance across 2.16 Å (In–O, the film's atom first); contacts within 1.17 times their covalent radii and 0.7 Å of both atoms' shortest: In–O 2.8 per nm² at 2.16–2.24 Å, Bi–Sc 0.9 per nm² at 3.10 Å, In–Y 0.9 per nm² at 3.24 Å, Bi–Y 1.9 per nm² at 3.49–3.74 Å", "structure": {"cell_A": [[0.0, 9.741, 0.0], [-10.834, 0.0, 0.0], [0.0, 0.0, 46.08]], "symbols": "Y O O O Sc Sc O Y O O O O Y O Sc Sc O Y O O O O Y O Sc Sc O Y O O O O Y O Sc Sc O Y O O O O Y O Sc Sc O Y O O O O Y O Sc Sc O Y O O O O Y O Sc Sc O Y O O O O Y O Sc Sc O O O Y Y O O O Sc Sc O Y O O O O Y O Sc Sc O Y O O O O Y O Sc Sc O Y O O O O Y O Sc Sc O Y O O O O Y O Sc Sc O Y O O O O Y O Sc Sc O Y O O O O Y O Sc Sc O Y O O O O Y O Sc Sc O O O Y Bi In In Bi Bi In In Bi Bi In In Bi Bi In In Bi Bi In In Bi Bi In In Bi Bi In In Bi Bi In In Bi Bi In In Bi Bi In In Bi Bi In In Bi Bi In In Bi", "substrate_atoms": 160, "positions_from_the_learned_potential_A": [[-5.48, 0.51, 6.52], [-4.55, 8.28, 6.61], [-2.15, 0.29, 6.69], [-0.72, 2.63, 7.02], [-2.53, 2.09, 7.69], [-5.33, 6.87, 7.72], [-4.32, 0.92, 8.28], [-2.92, 8.78, 8.4], [-3.36, 3.75, 8.48], [-0.85, 5.41, 8.81], [-3.75, 6.72, 8.86], [-0.76, 8.28, 8.92], [-0.0, 3.35, 9.01], [-1.68, 1.37, 9.35], [-5.42, 0.3, 10.0], [-2.65, 5.18, 9.78], [-3.77, 8.97, 10.5], [-5.3, 6.92, 10.78], [-4.73, 2.08, 10.82], [-1.66, 3.74, 11.0], [-4.32, 4.94, 11.11], [-2.0, 6.6, 11.31], [-2.61, 1.74, 11.37], [-1.05, 9.48, 11.64], [-2.71, 8.38, 12.2], [-5.42, 3.51, 12.2], [-4.39, 7.31, 12.78], [-2.81, 5.32, 13.06], [-3.41, 0.43, 13.09], [-1.03, 2.05, 13.31], [-3.73, 3.3, 13.4], [-0.7, 4.92, 13.62], [-0.1, 0.02, 13.65], [-1.68, 7.78, 13.93], [-5.42, 6.71, 14.51], [-2.71, 1.84, 14.51], [-3.73, 5.63, 15.09], [-5.31, 3.65, 15.38], [-4.71, 8.49, 15.41], [-1.68, 0.37, 15.62], [-4.39, 1.62, 15.72], [-2.01, 3.24, 15.93], [-2.61, 8.09, 15.97], [-1.03, 6.11, 16.25], [-2.71, 5.03, 16.83], [-5.42, 0.16, 16.83], [-4.39, 3.95, 17.41], [-2.81, 1.97, 17.69], [-3.41, 6.82, 17.72], [-1.03, 8.44, 17.94], [-3.73, 9.68, 18.03], [-0.7, 1.56, 18.25], [-0.1, 6.41, 18.28], [-1.68, 4.43, 18.56], [-5.42, 3.35, 19.14], [-2.71, 8.22, 19.14], [-3.77, 2.26, 19.72], [-5.31, 0.25, 19.94], [-4.72, 5.13, 20.07], [-1.61, 6.79, 20.24], [-4.36, 8.01, 20.38], [-2.04, 9.65, 20.53], [-2.59, 4.82, 20.56], [-1.07, 2.76, 20.84], [-2.71, 1.69, 21.36], [-5.36, 6.56, 21.57], [-4.43, 0.69, 21.99], [-2.72, 8.39, 22.32], [-3.43, 3.5, 22.41], [-1.05, 5.01, 22.5], [-3.55, 6.33, 22.57], [-0.68, 7.98, 22.82], [-0.18, 2.93, 22.88], [-1.64, 1.01, 23.08], [-5.36, 9.72, 23.58], [-2.62, 4.89, 23.66], [-3.61, 9.08, 24.36], [-4.76, 1.9, 24.6], [-1.73, 3.43, 24.71], [-2.68, 1.44, 24.92], [-0.07, 0.51, 6.52], [-9.96, 8.28, 6.61], [-7.56, 0.29, 6.69], [-6.14, 2.63, 7.02], [-7.95, 2.09, 7.69], [-10.74, 6.87, 7.72], [-9.74, 0.92, 8.28], [-8.34, 8.78, 8.4], [-8.78, 3.75, 8.48], [-6.26, 5.41, 8.81], [-9.17, 6.72, 8.86], [-6.17, 8.28, 8.92], [-5.42, 3.35, 9.01], [-7.1, 1.37, 9.35], [-0.0, 0.3, 10.0], [-8.07, 5.18, 9.78], [-9.19, 8.97, 10.5], [-10.72, 6.92, 10.78], [-10.14, 2.08, 10.82], [-7.08, 3.74, 11.0], [-9.73, 4.94, 11.11], [-7.42, 6.6, 11.31], [-8.02, 1.74, 11.37], [-6.47, 9.48, 11.64], [-8.13, 8.38, 12.2], [0.0, 3.51, 12.2], [-9.81, 7.31, 12.78], [-8.23, 5.32, 13.06], [-8.83, 0.43, 13.09], [-6.44, 2.05, 13.31], [-9.15, 3.3, 13.4], [-6.12, 4.92, 13.62], [-5.52, 0.02, 13.65], [-7.1, 7.78, 13.93], [0.0, 6.71, 14.51], [-8.13, 1.84, 14.51], [-9.15, 5.63, 15.09], [-10.73, 3.65, 15.38], [-10.13, 8.49, 15.41], [-7.1, 0.37, 15.62], [-9.81, 1.62, 15.72], [-7.42, 3.24, 15.93], [-8.02, 8.09, 15.97], [-6.44, 6.11, 16.25], [-8.13, 5.03, 16.83], [0.0, 0.16, 16.83], [-9.81, 3.95, 17.41], [-8.23, 1.97, 17.69], [-8.83, 6.82, 17.72], [-6.44, 8.44, 17.94], [-9.15, 9.68, 18.03], [-6.12, 1.56, 18.25], [-5.52, 6.41, 18.28], [-7.1, 4.43, 18.56], [0.0, 3.35, 19.14], [-8.13, 8.22, 19.14], [-9.17, 2.27, 19.72], [-10.74, 0.24, 19.96], [-10.13, 5.13, 20.05], [-7.03, 6.79, 20.26], [-9.77, 7.99, 20.36], [-7.43, 9.66, 20.54], [-8.01, 4.81, 20.56], [-6.51, 2.78, 20.82], [-8.15, 1.67, 21.38], [-10.79, 6.54, 21.57], [-9.84, 0.65, 21.96], [-8.16, 8.34, 22.29], [-8.85, 3.46, 22.46], [-6.48, 5.03, 22.52], [-8.98, 6.29, 22.58], [-6.08, 8.03, 22.83], [-5.59, 3.0, 22.81], [-7.03, 1.15, 23.13], [-10.68, 9.61, 23.67], [-8.06, 4.84, 23.66], [-8.82, 9.1, 24.25], [-10.21, 1.71, 24.56], [-7.11, 3.44, 24.82], [-8.22, 1.34, 24.96], [-5.52, 6.31, 39.56], [-2.57, 6.3, 38.96], [-4.7, 3.87, 37.95], [-1.69, 3.86, 37.49], [-9.7, 6.3, 37.36], [-6.74, 6.29, 36.76], [-8.82, 3.86, 35.76], [-5.8, 3.85, 35.13], [-3.01, 6.3, 35.2], [-0.02, 6.3, 34.56], [-2.17, 3.86, 33.47], [-9.98, 3.86, 32.93], [-7.26, 6.3, 32.85], [-4.24, 6.3, 32.31], [-6.47, 3.88, 31.11], [-3.5, 3.84, 30.58], [-0.84, 6.6, 30.58], [-8.5, 6.42, 30.0], [-10.75, 3.94, 29.64], [-8.0, 3.94, 28.28], [-4.63, 5.82, 27.51], [-1.68, 5.97, 27.7], [-5.47, 3.29, 26.24], [-0.01, 3.8, 26.51], [-5.52, 1.44, 39.56], [-2.57, 1.43, 38.96], [-4.7, 8.74, 37.95], [-1.69, 8.73, 37.49], [-9.7, 1.43, 37.36], [-6.74, 1.42, 36.76], [-8.82, 8.73, 35.76], [-5.8, 8.72, 35.13], [-3.01, 1.43, 35.2], [-0.02, 1.42, 34.56], [-2.17, 8.73, 33.47], [-9.98, 8.73, 32.93], [-7.26, 1.42, 32.85], [-4.24, 1.42, 32.31], [-6.39, 8.74, 31.18], [-3.43, 8.73, 30.6], [-0.6, 1.28, 30.77], [-8.43, 1.47, 30.01], [-10.34, 8.79, 28.99], [-7.43, 8.92, 28.32], [-4.49, 1.19, 28.12], [-1.48, 1.49, 27.95], [-3.83, 8.42, 26.48], [-0.83, 8.61, 26.41]], "relaxed_positions_A": [[-5.48, 0.51, 6.52], [-4.55, 8.28, 6.61], [-2.15, 0.29, 6.69], [-0.72, 2.63, 7.02], [-2.53, 2.09, 7.69], [-5.33, 6.87, 7.72], [-4.32, 0.92, 8.28], [-2.92, 8.78, 8.4], [-3.36, 3.75, 8.48], [-0.85, 5.41, 8.81], [-3.75, 6.72, 8.86], [-0.76, 8.28, 8.92], [-0.0, 3.35, 9.01], [-1.68, 1.37, 9.35], [-5.42, 0.3, 10.0], [-2.65, 5.18, 9.78], [-3.77, 8.97, 10.5], [-5.3, 6.92, 10.78], [-4.73, 2.08, 10.82], [-1.66, 3.74, 11.0], [-4.32, 4.94, 11.11], [-2.0, 6.6, 11.31], [-2.61, 1.74, 11.37], [-1.05, 9.48, 11.64], [-2.71, 8.38, 12.2], [-5.42, 3.51, 12.2], [-4.39, 7.31, 12.78], [-2.81, 5.32, 13.06], [-3.41, 0.43, 13.09], [-1.03, 2.05, 13.31], [-3.73, 3.3, 13.4], [-0.7, 4.92, 13.62], [-0.1, 0.02, 13.65], [-1.68, 7.78, 13.93], [-5.42, 6.71, 14.51], [-2.71, 1.84, 14.51], [-3.73, 5.63, 15.09], [-5.31, 3.65, 15.38], [-4.71, 8.49, 15.41], [-1.68, 0.37, 15.62], [-4.39, 1.62, 15.72], [-2.01, 3.24, 15.93], [-2.61, 8.09, 15.97], [-1.03, 6.11, 16.25], [-2.71, 5.03, 16.83], [-5.42, 0.16, 16.83], [-4.39, 3.95, 17.41], [-2.81, 1.97, 17.69], [-3.41, 6.82, 17.72], [-1.03, 8.44, 17.94], [-3.73, 9.68, 18.03], [-0.7, 1.56, 18.25], [-0.1, 6.41, 18.28], [-1.68, 4.43, 18.56], [-5.42, 3.35, 19.14], [-2.71, 8.22, 19.14], [-3.77, 2.26, 19.71], [-5.32, 0.25, 19.95], [-4.72, 5.13, 20.06], [-1.61, 6.8, 20.24], [-4.36, 8.0, 20.36], [-2.04, 9.66, 20.52], [-2.59, 4.82, 20.58], [-1.07, 2.75, 20.83], [-2.71, 1.69, 21.37], [-5.36, 6.55, 21.58], [-4.42, 0.67, 21.98], [-2.72, 8.39, 22.31], [-3.42, 3.49, 22.41], [-1.05, 5.0, 22.49], [-3.53, 6.32, 22.53], [-0.67, 7.98, 22.81], [-0.18, 2.93, 22.88], [-1.63, 1.01, 23.08], [-5.35, 9.72, 23.58], [-2.62, 4.89, 23.66], [-3.6, 9.06, 24.33], [-4.73, 1.89, 24.56], [-1.69, 3.41, 24.68], [-2.66, 1.44, 24.93], [-0.07, 0.51, 6.52], [-9.96, 8.28, 6.61], [-7.56, 0.29, 6.69], [-6.14, 2.63, 7.02], [-7.95, 2.09, 7.69], [-10.74, 6.87, 7.72], [-9.74, 0.92, 8.28], [-8.34, 8.78, 8.4], [-8.78, 3.75, 8.48], [-6.26, 5.41, 8.81], [-9.17, 6.72, 8.86], [-6.17, 8.28, 8.92], [-5.42, 3.35, 9.01], [-7.1, 1.37, 9.35], [-0.0, 0.3, 10.0], [-8.07, 5.18, 9.78], [-9.19, 8.97, 10.5], [-10.72, 6.92, 10.78], [-10.14, 2.08, 10.82], [-7.08, 3.74, 11.0], [-9.73, 4.94, 11.11], [-7.42, 6.6, 11.31], [-8.02, 1.74, 11.37], [-6.47, 9.48, 11.64], [-8.13, 8.38, 12.2], [0.0, 3.51, 12.2], [-9.81, 7.31, 12.78], [-8.23, 5.32, 13.06], [-8.83, 0.43, 13.09], [-6.44, 2.05, 13.31], [-9.15, 3.3, 13.4], [-6.12, 4.92, 13.62], [-5.52, 0.02, 13.65], [-7.1, 7.78, 13.93], [0.0, 6.71, 14.51], [-8.13, 1.84, 14.51], [-9.15, 5.63, 15.09], [-10.73, 3.65, 15.38], [-10.13, 8.49, 15.41], [-7.1, 0.37, 15.62], [-9.81, 1.62, 15.72], [-7.42, 3.24, 15.93], [-8.02, 8.09, 15.97], [-6.44, 6.11, 16.25], [-8.13, 5.03, 16.83], [0.0, 0.16, 16.83], [-9.81, 3.95, 17.41], [-8.23, 1.97, 17.69], [-8.83, 6.82, 17.72], [-6.44, 8.44, 17.94], [-9.15, 9.68, 18.03], [-6.12, 1.56, 18.25], [-5.52, 6.41, 18.28], [-7.1, 4.43, 18.56], [0.0, 3.35, 19.14], [-8.13, 8.22, 19.14], [-9.18, 2.27, 19.71], [-10.74, 0.24, 19.97], [-10.13, 5.12, 20.05], [-7.03, 6.8, 20.25], [-9.77, 7.98, 20.35], [-7.43, 9.66, 20.53], [-8.01, 4.81, 20.58], [-6.51, 2.77, 20.82], [-8.15, 1.67, 21.38], [-10.78, 6.53, 21.57], [-9.83, 0.64, 21.96], [-8.15, 8.34, 22.29], [-8.84, 3.47, 22.45], [-6.48, 5.03, 22.51], [-8.96, 6.27, 22.54], [-6.07, 8.04, 22.82], [-5.59, 3.0, 22.8], [-7.03, 1.13, 23.13], [-10.67, 9.6, 23.68], [-8.07, 4.84, 23.67], [-8.82, 9.09, 24.25], [-10.19, 1.7, 24.55], [-7.1, 3.4, 24.77], [-8.21, 1.33, 24.99], [-5.56, 6.33, 39.62], [-2.61, 6.31, 39.03], [-4.74, 3.89, 38.02], [-1.74, 3.88, 37.55], [-9.75, 6.32, 37.43], [-6.78, 6.31, 36.83], [-8.86, 3.88, 35.83], [-5.85, 3.87, 35.19], [-3.05, 6.31, 35.27], [-0.06, 6.31, 34.63], [-2.21, 3.88, 33.54], [-10.03, 3.88, 33.0], [-7.31, 6.31, 32.92], [-4.29, 6.31, 32.38], [-6.45, 3.89, 31.18], [-3.48, 3.87, 30.65], [-0.88, 6.48, 30.6], [-8.56, 6.41, 30.1], [-10.64, 3.89, 29.67], [-7.94, 3.95, 28.33], [-4.61, 5.77, 27.37], [-1.66, 5.91, 27.73], [-5.49, 3.22, 26.2], [0.03, 3.79, 26.48], [-5.56, 1.46, 39.62], [-2.61, 1.44, 39.03], [-4.74, 8.76, 38.02], [-1.74, 8.75, 37.55], [-9.75, 1.45, 37.43], [-6.78, 1.44, 36.83], [-8.86, 8.75, 35.83], [-5.85, 8.74, 35.19], [-3.05, 1.44, 35.27], [-0.06, 1.44, 34.63], [-2.21, 8.75, 33.54], [-10.03, 8.75, 33.0], [-7.31, 1.44, 32.92], [-4.29, 1.44, 32.38], [-6.45, 8.75, 31.2], [-3.49, 8.74, 30.69], [-0.65, 1.28, 30.77], [-8.44, 1.42, 30.05], [-10.43, 8.76, 29.04], [-7.51, 8.79, 28.31], [-4.67, 1.1, 28.07], [-1.58, 1.51, 27.99], [-3.82, 8.41, 26.42], [-0.86, 8.59, 26.43]], "largest_force_eV_per_A": 0.023}, "notes_on_the_results": {"warnings": ["YScO₃'s bare levels, and so the dipole, are those of its partly filled plane, and may be far from a real surface's. So may the line-up, where the crystals hardly bond.", "The joined cell has rearranged, moving an atom of In in InBi by 1.6 Å, and another search could end elsewhere.", "The calculated cell of InBi differs in shape from its measured one by over 5%, so the fit and the strains may not be the real crystal's."]}, "run_times": ["structure search with the learned potential PET-MAD and D3 (208 atoms): 709 s on 16 vCPUs (AMD EPYC).", "r²SCAN+rVV10 potentials and edges of a bulk crystal in our DFT code (20 atoms): 13 s on 16 vCPUs (AMD EPYC).", "HSE06 band edges of a bulk crystal in our DFT code (20 atoms): 14 s on 60 vCPUs (AMD EPYC).", "r²SCAN+rVV10 relaxation of a slab in our DFT code, 5 runs (48 to 208 atoms): 72 to 1,149 s each on 16 vCPUs (AMD EPYC, Intel Xeon).", "r²SCAN+rVV10 single point of a slab in our DFT code, 2 runs (208 atoms): 432 to 468 s each on 60 vCPUs (Intel Xeon).", "r²SCAN+rVV10 single point of a slab in our DFT code, 3 runs (48 to 160 atoms): 105 to 355 s each on 16 vCPUs (Intel Xeon)."]}